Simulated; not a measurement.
{"formula": "TcOs", "space_group": "P-6m2", "property": "relaxed structure and formation energy", "method": {"name": "r²SCAN", "program": "dft", "known_error": "On alloys and other crystals with few anions or none in our tests, it missed measured formation enthalpies by 0.05 eV per atom and volumes by 1.5% on average. Its competing phases and elements may have used any of our builds. Put on one zero, their energies agreed within 0.13 meV per atom in nine of ten, but about one magnetic run in fifty ended in another state."}, "notes": ["A learned potential took the relaxation's first steps, and DFT finished it. No distortion of lower symmetry was looked for, except any that an order of spins or orbitals brings, so the crystal may be unstable against one.", "The values with spin–orbit coupling rest on a further run, with no atom moved. All the others leave it out.", "The hull is built from a list of measured and predicted phases of these elements, in the same method. Most of those were relaxed by a learned potential and then loosely by DFT, which in a few left the potential's cell as it was.", "In our tests the cohesive energies of 22 transition metals missed by 0.4 eV per atom on average, and a compound carries its elements' errors in proportion.", "The density takes Tc's mass number as 98.", "The states at the Fermi level are averaged over about 0.1 eV.", "The formation energy is relative to hcp Tc and hcp Os.", "Technetium has no stable isotope, so this crystal is radioactive."], "values": {"formation_energy_eV_per_atom": -0.085, "energy_above_hull_meV_per_atom": 9, "cohesive_energy_eV_per_atom": 7.28, "band_gap_eV": 0.0, "states_at_fermi_level_per_eV_per_atom": 0.7, "unenhanced_sommerfeld_coefficient_mJ_per_K2_per_mol_of_atoms": 1.64, "density_g_per_cm3": 16.99, "volume_Å3_per_atom": 14.08, "magnetic_order": "none", "formation_energy_with_spin_orbit_eV_per_atom": -0.09, "band_gap_with_spin_orbit_eV": 0.0, "states_at_fermi_level_with_spin_orbit_per_eV_per_atom": 0.7, "dimensions_of_bonding": 3, "is_polar": false, "nearest_neighbours_Å": {"Tc–Os": 2.68}, "neighbours": {"Tc": "6 Os at 2.68 Å and 6 Tc at 2.74 Å [anticuboctahedron]", "Os": "6 Tc at 2.68 Å and 6 Os at 2.74 Å [anticuboctahedron]"}, "lowest_mixture_of_other_formulas": [{"formula": "Tc2Os", "space_group": "Pnma", "share_of_atoms": 0.5, "formation_energy_eV_per_atom": -0.073, "structure_is_from": "Alexandria"}, {"formula": "TcOs2", "space_group": "Cmcm", "share_of_atoms": 0.5, "formation_energy_eV_per_atom": -0.083, "structure_is_from": "Alexandria"}], "energy_above_that_mixture_meV_per_atom": -8}, "structure": {"cell": {"a": 2.737, "c": 4.339}, "sites": [["Tc", "1a", 0, 0, 0], ["Os", "1d", "1/3", "2/3", 0.5]], "relaxed_in": "r²SCAN", "before_relaxation": {"source": "a calculated one, made by putting other elements into a structure from the Materials Project or the Crystallography Open Database and relaxing it with the learned potential PET-OMat", "space_group": "P-6m2", "cell": {"a": 2.757, "c": 4.362}, "sites": [["Tc", "1a", 0, 0, 0], ["Os", "1d", "1/3", "2/3", 0.5]]}}, "notes_on_the_results": {"notes": ["The crystal lies 9 meV per atom above another structure of this formula, one from OQMD in space group Pmma. That structure has a formation energy of −0.095 eV per atom and 14.1 Å³ per atom, and is listed with 4 atoms in its primitive cell. On its own mesh of k-points, that structure's gap is zero in r²SCAN.", "The relaxed crystal is itself among the listed phases, one built by analogy with a form of TcRu.", "No lower state came from starting with parallel or opposed spins."]}, "run_times": {"relaxation_and_ground_state": ["r²SCAN single point, 14 runs: from 3 s (2 atoms, 2,250 k-points, light settings) to 15 s (4 atoms, 1,500 k-points, spin-polarised, light settings) on 4 vCPUs, summing to 1.9 min.", "r²SCAN single point (4 atoms, 1,500 k-points, spin-polarised, light settings): 5 s on 16 vCPUs (AMD EPYC).", "r²SCAN relaxation, 2 runs (2 atoms, 5 steps): 12 s (8,640 k-points) and 15 s (3,888 k-points) on 4 vCPUs.", "r²SCAN single point with band energies (2 atoms, 1,764 k-points, bands at 502 k-points): 4 s on 4 vCPUs (AMD EPYC).", "r²SCAN single point with density of states (2 atoms, 5,733 k-points): 8 s on 4 vCPUs (AMD EPYC).", "r²SCAN+SOC single point with density of states (2 atoms, 5,733 k-points): 10 s on 16 vCPUs (Intel Xeon).", "Together these used 14 vCPU-minutes."]}}